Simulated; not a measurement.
{"formula": "Ca2MgSb2", "space_group": "P2_1/c", "property": "band gap", "method": {"name": "HSE06, without phonons or spin–orbit coupling, but for the values that name the coupling", "program": "dft", "known_error": "In our tests on 150 semiconductors to which it gave 1 to 4 eV, HSE06 missed the measured gap by 0.3 eV on average, and was up to about 1 eV too narrow in ionic ones."}, "notes": ["The change that spin–orbit coupling makes to the gap is from HSE06 made self-consistent with it.", "In our tests on 16 gaps under 4 eV, HSE06 with the coupling was 0.2 eV narrower than measured on average, and it can be 1 eV narrower in an ionic crystal."], "values": {"band_gap_eV": 1.34, "gap_type": "direct", "valence_top_at": "Γ", "conduction_bottom_at": "Γ", "least_direct_gap_eV": 1.34, "band_gap_with_spin_orbit_eV": 1.19, "least_direct_gap_with_spin_orbit_eV": 1.19}, "structure": {"cell": {"a": 9.492, "b": 8.151, "c": 7.705, "beta": 92.82}, "sites": [["Ca", "4e", 0.0881, 0.2507, 0.0111], ["Ca", "4e", 0.3395, 0.7037, 0.4881], ["Mg", "4e", 0.377, 0.087, 0.3411], ["Sb", "4e", 0.1255, 0.5681, 0.7519], ["Sb", "4e", 0.3781, 0.0905, 0.723]], "relaxed_in": "r²SCAN+rVV10", "starting_structure": "a calculated one from the Alexandria database"}, "ground_state": {"method": "r²SCAN+rVV10", "program": "dft", "energy_above_hull_meV_per_atom": 27, "band_gap_eV": 1.11, "band_gap_with_spin_orbit_eV": 0.98, "magnetic_order": "none"}, "notes_on_the_results": {"notes": ["The remaining notes are on the crystal's structure and ground state.", "The crystal lies 27 meV per atom above another structure of this formula, one from OQMD in space group Cmc2_1."]}, "run_times": {"this_property": ["HSE06 single point with band energies (20 atoms, 36 k-points, bands at 2 k-points): 33 s on 32 vCPUs (AMD EPYC).", "HSE06 single point (20 atoms, 8 k-points): 18 s on 16 vCPUs (AMD EPYC).", "HSE06+SOC single point (20 atoms, 8 k-points): 96 s on 32 vCPUs (AMD EPYC).", "Together these used 74 vCPU-minutes."]}}